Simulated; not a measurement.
{"formula": "Y3BBi", "space_group": "Cmmm", "property": "a calculation that gave no result", "of": {"calculation": "magnetocrystalline anisotropy", "settings": {"functional": "r2SCAN", "self-consistent": false}}, "method": {"name": "magnetocrystalline anisotropy, for the crystal as relaxed in r²SCAN+rVV10", "program": "dft"}, "caution": "The crystal's structure or ground state is in some doubt; see the notes after the results.", "structure": {"cell": {"a": 6.97, "b": 14.783, "c": 4.99}, "sites": [["Y", "4e", 0.25, 0.25, 0], ["Y", "4g", 0.2494, 0, 0], ["Y", "4j", 0, 0.1295, 0.5], ["B", "4i", 0, 0.125, 0], ["Bi", "4j", 0, 0.361, 0.5]], "relaxed_in": "r²SCAN+rVV10", "starting_structure": "a calculated one from the Open Quantum Materials Database"}, "ground_state": {"method": "r²SCAN+rVV10", "program": "dft", "energy_above_hull_meV_per_atom": 101, "magnetic_order": "ferromagnetic", "kind_of_order_is_decided_in_this_method": false}, "notes_on_the_results": {"notes": ["The anisotropy is not settled, since the spins' response to spin–orbit coupling could not be solved.", "The remaining notes are on the crystal's structure and ground state.", "The magnetic order is undecided, since a rougher run with opposed spins, which are slight within the atomic spheres, ended near or below parallel spins and wasn't followed up. DFT often gives a metal weak moments that the real one lacks, so this one's may not be real."]}, "run_times": {"this_calculation": ["r²SCAN single point with force-theorem magnetic anisotropy, stopped by an error (10 atoms, 216 k-points, spin-polarised): 71 s on 16 vCPUs (Intel Xeon)."]}}